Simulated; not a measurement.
{"formula": "BeCdGe2P4", "space_group": "I-4", "property": "point defect", "of": {"defect": "Li on Cd's site"}, "method": {"name": "r²SCAN supercell at one k-point, searched from several starting structures in PBEsol, corrected for its size, and set against HSE06's band edges", "program": "VASP 6.6.1, with our DFT code for the band edges and the permittivity, and pydefect 0.10.1 for the correction", "known_error": "Twenty-four acceptors' levels were 0.26 eV from measured ones on average, and mostly too deep; formation energies were 0.5 eV off for Schottky and Frenkel pairs, nearly all in halides, and a like calculation of neutral oxygen vacancies was 0.8 eV off."}, "notes": ["Charges from +1 to −1 were calculated, in a supercell of 48 atoms whose images lie 10.1 Å apart. There, at one mean-value k-point, away from Γ, VASP relaxed eight defect structures with PBEsol, and then, with r²SCAN, the best at each charge that the defect held. A relaxation stops, often at its first step in the second functional, once it is predicted to gain under 4 meV more in the first or 8 meV in the second, and that gain is counted. One that runs out of steps may have up to 50 meV left. The size correction (after Kumagai and Oba) uses a static permittivity of 12.0 to 12.4 by axis.", "Only the nearest neighbours are listed, so longer bonds may be left out.", "The remaining notes are on the crystal's structure and ground state.", "The gap in r²SCAN is typically 20 to 30% too narrow, by our tests."], "caution": "Some of these results are doubtful; see the notes after them.", "structure": {"cell": {"a": 5.444, "c": 10.735}, "sites": [["Be", "2a", 0, 0, 0], ["Cd", "2c", 0, 0.5, 0.25], ["Ge", "2b", 0, 0, 0.5], ["Ge", "2d", 0, 0.5, 0.75], ["P", "8g", 0.2247, 0.2538, 0.8854]], "relaxed_in": "r²SCAN", "starting_structure": "a calculated one from the Open Quantum Materials Database"}, "values": {"host_band_gap_eV": 1.72, "stable_charges": [0, -1], "transition_levels": [{"charges": "0/-1", "above_valence_band_eV": 0.04, "below_conduction_band_eV": 1.68, "kind": "shallow acceptor"}], "formation_energy_with_fermi_level_at_valence_band_top_eV": {"0": 1.16, "-1": 1.2}, "formation_energy_with_fermi_level_in_mid_gap_eV": 0.34, "growth_for_these_energies": {"favours_the_defect": "most", "chemical_potentials_from_elements_at_0_K_eV": {"Li": -1.16, "Cd": -0.42}, "in_equilibrium_with": ["the phases into which the crystal would decompose, in its place", "elemental Ge", "solid CdGeP₂ from the Materials Project", "solid LiP₂ (structure by analogy)"]}}, "ground_state": {"method": "r²SCAN", "program": "our DFT code", "energy_above_hull_meV_per_atom": 44, "magnetic_order": "none"}, "notes_on_the_results": {"notes": ["Aligned by the mean electrostatic potential, HSE06's valence-band top lies 0.28 eV below r²SCAN's, and its conduction-band bottom 0.18 eV above r²SCAN's, whose gap is 1.26 eV with the supercell's settings. Unless it is said below, a deep level stays put while those edges move, so its depth changes by that edge's shift.", "The level (0/−1) is shallow: no deeper state of its hole was found by a search that began in PBEsol, and a hydrogen-like model with a calculated band mass of 0.39 free-electron masses binds it by roughly 0.036 eV.", "At a charge of −1, it has 4 P at 2.38 Å, where Cd had 4 P at 2.50 Å.", "These energies put the crystal 44 meV per atom above its competing phases of other formulas, so it is taken as level with them, which narrows the chemical potentials' range or fixes them.", "With the Fermi level less than 0.52 eV below the conduction-band bottom its energy is below zero, so it would form until it had pushed the Fermi level back."]}, "run_times": {"this_property": ["Our DFT code, r²SCAN single point (8 atoms, 75 k-points): 9 s on 4 vCPUs (Intel Xeon Platinum 8259CL).", "Our DFT code, HSE06 single point with band energies (8 atoms, 5×5×5 k-mesh, bands at 4 k-points): 77 s on 16 vCPUs (Intel Xeon).", "Our DFT code, r²SCAN single point with band energies (8 atoms, 128 k-points, bands at 4 k-points): 9 s on 4 vCPUs (Intel Xeon).", "Our DFT code, r²SCAN DFPT Γ-point phonons, permittivity and Born charges with their ground state (8 atoms, 5×5×5 k-mesh, further k-points of its own for the field's response): 23 s on 16 vCPUs (AMD EPYC).", "pydefect, finite-size charge corrections, 7 runs: 2 s each on 4 vCPUs (AMD EPYC), summing to 14 s.", "Its runs, timed or not, include those on the perfect crystal, and any on an element, but not those behind its hull of competing phases."]}}